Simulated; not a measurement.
{"formula": "Ba3AlP3", "space_group": "P2_1/c", "property": "electric field gradients and quadrupole couplings", "method": {"name": "r²SCAN+rVV10", "program": "dft", "known_error": "In our tests on 74 crystals, 83 quadrupole couplings of various elements lay typically 10% from the measured ones, and within 25% four times in five, though small ones can be far off."}, "notes": ["The gradients are for atoms at rest. Vzz is the tensor's principal value of largest size. A coupling is the size of eQVzz/h, for the isotope's tabulated quadrupole moment Q (Stone, IAEA, INDC(NDS)-0833, 2021). A site's number counts its element's sites in the structure's order.", "The remaining notes are on the crystal's structure and ground state.", "The gap in r²SCAN+rVV10 is typically 20 to 30% too narrow, by our tests."], "caution": "Some of these results are doubtful; see the notes after them.", "values": {"sites": {"Ba1": {"Vzz_1e21_V_per_m2": 6.23, "asymmetry": 0.99, "isotope": "137Ba", "quadrupole_coupling_size_MHz": 35.6, "highest_NQR_line_MHz": 20.5}, "Ba2": {"Vzz_1e21_V_per_m2": -10.4, "asymmetry": 0.23, "isotope": "137Ba", "quadrupole_coupling_size_MHz": 59.6, "highest_NQR_line_MHz": 30.1}, "Ba3": {"Vzz_1e21_V_per_m2": -6.36, "asymmetry": 0.67, "isotope": "137Ba", "quadrupole_coupling_size_MHz": 36.3, "highest_NQR_line_MHz": 19.5}, "Al": {"Vzz_1e21_V_per_m2": 1.5, "asymmetry": 0.32, "Vzz_axis": "at 74° to its shortest bond (to P)", "isotope": "27Al", "quadrupole_coupling_size_MHz": 5.31, "highest_NQR_line_MHz": 1.56}, "P1": {"Vzz_1e21_V_per_m2": 2.61, "asymmetry": 0.91}, "P2": {"Vzz_1e21_V_per_m2": 3.89, "asymmetry": 0.36}, "P3": {"Vzz_1e21_V_per_m2": 3.06, "asymmetry": 0.21}}}, "structure": {"cell": {"a": 8.82, "b": 7.769, "c": 12.578, "beta": 99.68}, "sites": [["Ba", "4e", 0.0936, 0.1737, 0.1259], ["Ba", "4e", 0.2932, 0.7321, 0.7786], ["Ba", "4e", 0.3972, 0.2334, 0.9208], ["Al", "4e", 0.1747, 0.5795, 0.038], ["P", "4e", 0.0602, 0.0712, 0.376], ["P", "4e", 0.2493, 0.6286, 0.5094], ["P", "4e", 0.3829, 0.0654, 0.6511]], "relaxed_in": "r²SCAN+rVV10", "starting_structure": "a calculated one from the Alexandria database"}, "ground_state": {"method": "r²SCAN+rVV10", "program": "dft", "energy_above_hull_meV_per_atom": 0, "magnetic_order": "none"}, "notes_on_the_results": {"notes": ["By Löwdin's projections, Al's p orbital along the axis of Vzz holds 0.60 electrons, and the two across it 0.64 each on average. These counts move charge from anions to cations, so they compare only between sites with like neighbours, and to about 0.03 electron. In our tests an imbalance of under 0.2 electron followed the gradient poorly.", "Where the asymmetry is near 1, Vzz's sign and axis say little."]}, "run_times": {"this_property": ["r²SCAN+rVV10 single point with electric field gradients (28 atoms, 48 k-points): 20 s on 16 vCPUs (AMD EPYC).", "r²SCAN+rVV10 single point (28 atoms, 48 k-points): 32 s on 16 vCPUs (AMD EPYC).", "Together these used 14 vCPU-minutes."]}}